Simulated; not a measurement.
{"formula": "Fe19GaN5", "space_group": "P4/m", "property": "orbital make-up of the electronic states", "method": {"name": "r²SCAN, with Löwdin's projections of the states", "program": "our DFT code", "known_error": "In our tests on 61 crystals, our DFT code and VASP agreed within 0.05 eV on a centre and 1 point on a share nine times in ten, but another choice of orbitals often changes a share by 10 to 60% of itself, and typically moves a centre by 0.1 eV, or by 0.3 for an early metal's d and 0.7 for a metal's p."}, "notes": ["Our DFT code projects the states on free atoms' orbitals, made orthogonal by Löwdin's method, and our own script averages over energy, so counts and shares are approximate.", "A shell's centre is the mean energy of the middle 80% of its filled states, over all its element's atoms, and its marks are the means around their 10% and 90% points. Its count includes its share of the bonds, so a formally empty shell has one too.", "What a shell has below the lowest energy that is counted, as in the 2s bands of N, O and F, is left out, so its count can be short.", "Energies are from the Fermi level, and states are counted down to −12 eV, or −17 for Ga 4s. A shell may have gaps between its marks, so its centre is a mean and needn't be a level. Weight in a distant band can pull a mark far out, and the centre too.", "Densities of states are of both spins, and are converged to about 5%, except beside narrow peaks and in dips. Those at the Fermi level are averaged over about 0.1 eV, so beside a steep edge they take in its tail.", "The rest of the states lies in shells that aren't named, such as most elements' outer s, or in no orbital, as between the atoms. Most metals' empty p shells aren't projected on, so their neighbours' counts and shares take in part of that weight.", "The remaining notes are on the crystal's structure and ground state.", "r²SCAN can give a metal moments that are too large, or that the real one lacks, and can choose the wrong order."], "structure": {"cell": {"a": 8.48, "c": 3.802}, "sites": [["Fe", "1a", 0, 0, 0], ["Fe", "2f", 0, 0.5, 0.5], ["Fe", "4j", 0.0978, 0.3008, 0], ["Fe", "4j", 0.2005, 0.6006, 0], ["Fe", "4k", 0.1024, 0.8011, 0.5], ["Fe", "4k", 0.2998, 0.4, 0.5], ["Ga", "1c", 0.5, 0.5, 0], ["N", "1b", 0, 0, 0.5], ["N", "4k", 0.1999, 0.6, 0.5]], "relaxed_in": "r²SCAN", "starting_structure": "a calculated one from the Alexandria database"}, "values": {"filled_shells": {"Fe 3d": {"electrons_per_atom": 6.6, "centre_eV": -3.0, "lower_mark_eV": -5.5, "upper_mark_eV": -1.0}, "Ga 4s": {"electrons_per_atom": 1.3, "centre_eV": -7.85, "lower_mark_eV": -9.5, "upper_mark_eV": -3.2}, "Ga 4p": {"electrons_per_atom": 2.7, "centre_eV": -3.89, "lower_mark_eV": -6.9, "upper_mark_eV": -1.5}, "N 2p": {"electrons_per_atom": 4.4, "centre_eV": -6.94, "lower_mark_eV": -8.6, "upper_mark_eV": -2.9}}, "states_at_the_fermi_level_per_eV_per_atom": 0.53, "mean_states_per_eV_per_atom_in_ranges_from_the_fermi_level": {"−1.5 to 0 eV": 0.65, "−0.3 to 0 eV": 0.5, "0 to 0.3 eV": 0.68, "0 to 1.5 eV": 0.75}, "shares_at_the_fermi_level_percent": {"Fe 3d": 88, "N 2p": 3, "Ga 4s": 1, "Ga 4p": 1, "the rest": 7}, "states_at_the_fermi_level_per_eV_per_atom_of_its_element": {"Fe 3d": 0.61, "Ga 4s": 0.14, "Ga 4p": 0.11, "N 2p": 0.084}}, "ground_state": {"method": "r²SCAN", "program": "our DFT code", "energy_above_hull_meV_per_atom": 58, "magnetic_order": "ferromagnetic"}, "notes_on_the_results": {"notes": ["Within 1.5 eV of the Fermi level the density of states, per eV and atom and averaged over about 0.1 eV, is highest (0.96) at +0.35 eV. Within 1.5 eV of the Fermi level it is lowest (0.49) at −0.15 eV."]}, "run_times": {"this_property": ["Our DFT code, r²SCAN single point with density of states (25 atoms, 225 k-points, 1,088-point k-mesh for the density of states, spin-polarised): 5.3 min on 16 vCPUs (Intel Xeon)."]}}